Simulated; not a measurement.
{"formula": "Ho3Cu4Ge4", "space_group": "Immm", "property": "plasma frequency and Fermi velocity", "method": {"name": "r²SCAN", "program": "Our DFT code and BoltzTraP2 26.3.1", "known_error": "In our tests on 28 metals, its plasma frequencies missed the measured ones by 13% in the median and were mostly too high, most of all in the magnets Fe and FeSn, at 1.7 and 2.6 times the measured."}, "notes": ["BoltzTraP2 interpolated the bands from 454 irreducible k-points. The sums over the Fermi surface are at 300 K, without spin–orbit coupling. The plasma frequency is Drude's, unscreened. All electrons are taken to have one mean free path λ, which isn't calculated. Correlations that make electrons heavier are left out.", "The remaining notes are on the crystal's structure and ground state.", "Ho is calculated as trivalent, with its 4f electrons held in the core, so their moment and levels are left out. Its PAW file is pslibrary's, regenerated with an added f projector that was set by agreement with VASP."], "structure": {"cell": {"a": 4.155, "b": 6.595, "c": 13.791}, "sites": [["Ho", "2a", 0, 0, 0], ["Ho", "4j", 0.5, 0, 0.3696], ["Cu", "8l", 0, 0.3107, 0.331], ["Ge", "4h", 0, 0.1914, 0.5], ["Ge", "4i", 0, 0, 0.2168]], "relaxed_in": "r²SCAN", "starting_structure": "a measured one from the Crystallography Open Database"}, "values": {"plasma_frequency_eV": 3.22, "rms_fermi_velocity_1e5_m_per_s": 6.16, "resistivity_times_mean_free_path_1e-16_ohm_m2": 30.8, "lowest_plasma_frequency_eV": 2.55, "highest_plasma_frequency_eV": 3.94, "resistivity_times_mean_free_path_along_best_axis_1e-16_ohm_m2": 22.2, "resistivity_times_mean_free_path_along_worst_axis_1e-16_ohm_m2": 46.8}, "ground_state": {"method": "r²SCAN", "program": "our DFT code", "energy_above_hull_meV_per_atom": 0, "magnetic_order_without_4f_moments": "none"}, "notes_on_the_results": {"notes": ["The plasma frequency is 3.94 eV along a, 2.99 along b and 2.55 along c, with a root mean square of 3.22. On their own k-mesh, these sums have 0.18 states per eV and atom at the Fermi level.", "The resistivity times λ is 22.2 × 10⁻¹⁶ Ω m² along a, 32.3 along b and 46.8 along c, with a harmonic mean of 30.8."]}, "run_times": {"this_property": ["Our DFT code, r²SCAN single point with band energies, 5 runs (11 atoms, 240 k-points): from 10 s (bands at 77 k-points) to 25 s (bands at 320 k-points) on 16 vCPUs (AMD EPYC), summing to 90 s.", "BoltzTraP2, band interpolation and Boltzmann transport, 3 runs (11 atoms, 4 bands): from 5 s (77 irreducible k-points) to 5 s (454 irreducible k-points) on 4 vCPUs (AMD EPYC), summing to 15 s.", "Together these used 25 vCPU-minutes."]}}